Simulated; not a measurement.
{"formula": "Ti2Cr4Si3C3", "space_group": "C2/c", "property": "Bader charges", "method": {"name": "r²SCAN, with Bader's analysis of the density", "program": "our DFT code", "known_error": "In our tests on over 100 crystals, our DFT code's and VASP's mean charges of an element differed by 0.01 e in the median, and by about 0.3 e at most, in perchlorates, where our DFT code's match a calculation with all the electrons."}, "notes": ["A Bader charge is not an oxidation state: in a salt it's usually smaller, and in an alloy it also counts how the atoms share the space.", "Our own script averages the atoms' charges, and gives any maximum of the density on a bond between two like atoms of a non-metal or metalloid to those atoms.", "Electrons between the atoms, as in an electride, count as an atom's unless the density has a maximum there.", "The remaining notes are on the crystal's structure and ground state.", "r²SCAN puts the magnetic metals Cr, Fe and Co too low in energy beside many of their compounds, so one that has been made can seem unstable, most of all where that element is among its competing phases.", "r²SCAN can give a metal moments that are too large, or that the real one lacks, and can choose the wrong order."], "values": {"mean_charges_e": {"Ti": 1.55, "Cr": 0.95, "Si": -0.69, "C": -1.62}, "mean_basin_volumes_Å3": {"Ti": 9.2, "Cr": 9.0, "Si": 16.5, "C": 10.1}}, "structure": {"cell": {"a": 8.731, "b": 5.042, "c": 12.539, "beta": 103.56}, "sites": [["Ti", "8f", 0.0462, 0.0822, 0.8925], ["Cr", "8f", 0.1114, 0.413, 0.0843], ["Cr", "8f", 0.2236, 0.4176, 0.4156], ["Si", "4e", 0, 0.4918, 0.25], ["Si", "8f", 0.2108, 0.1259, 0.2496], ["C", "4c", 0.25, 0.25, 0], ["C", "8f", 0.0832, 0.2495, 0.5]], "relaxed_in": "r²SCAN", "starting_structure": "a calculated one from the Open Quantum Materials Database"}, "ground_state": {"method": "r²SCAN", "program": "our DFT code", "energy_above_hull_meV_per_atom": 86, "magnetic_order": "antiferromagnetic"}, "run_times": {"this_property": ["Our DFT code, r²SCAN single point with Bader charges (24 atoms, 336 k-points, spin-polarised): 3.6 min on 16 vCPUs (AMD EPYC)."]}}